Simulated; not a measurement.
{"formula": "NbMoNi6", "space_group": "Pmm2", "property": "orbital make-up of the electronic states", "method": {"name": "r²SCAN, with Löwdin's projections of the states", "program": "our DFT code", "known_error": "In our tests on 61 crystals, our DFT code and VASP agreed within 0.05 eV on a centre and 1 point on a share nine times in ten, but another choice of orbitals often changes a share by 10 to 60% of itself, and typically moves a centre by 0.1 eV, or by 0.3 for an early metal's d and 0.7 for a metal's p."}, "notes": ["Our DFT code projects the states on free atoms' orbitals, made orthogonal by Löwdin's method, and our own script averages over energy, so counts and shares are approximate.", "A shell's centre is the mean energy of the middle 80% of its filled states, over all its element's atoms, and its marks are the means around their 10% and 90% points. Its count includes its share of the bonds, so a formally empty shell has one too.", "Energies are from the Fermi level, and states are counted down to −12 eV, or −17 for Nb 4d and Mo 4d. A shell may have gaps between its marks, so its centre is a mean and needn't be a level. Weight in a distant band can pull a mark far out, and the centre too.", "Densities of states are of both spins, and are converged to about 5%, except beside narrow peaks and in dips. Those at the Fermi level are averaged over about 0.1 eV, so beside a steep edge they take in its tail.", "The rest of the states lies in shells that aren't named, such as most elements' outer s, or in no orbital, as between the atoms. Most metals' empty p shells aren't projected on, so their neighbours' counts and shares take in part of that weight."], "structure": {"cell": {"a": 4.212, "b": 5.018, "c": 4.46}, "sites": [["Nb", "1a", 0, 0, 0], ["Mo", "1d", 0.5, 0.5, 0.3044], ["Ni", "1b", 0, 0.5, 0.9856], ["Ni", "1c", 0.5, 0, 0.3333], ["Ni", "2g", 0, 0.2555, 0.4926], ["Ni", "2h", 0.5, 0.2546, 0.8105]], "relaxed_in": "r²SCAN", "starting_structure": "a calculated one from the Materials Project"}, "values": {"filled_shells": {"Nb 4d": {"electrons_per_atom": 4.4, "centre_eV": -3.34, "lower_mark_eV": -5.3, "upper_mark_eV": -1.0}, "Mo 4d": {"electrons_per_atom": 5.4, "centre_eV": -3.31, "lower_mark_eV": -5.3, "upper_mark_eV": -0.8}, "Ni 3d": {"electrons_per_atom": 8.8, "centre_eV": -2.28, "lower_mark_eV": -4.1, "upper_mark_eV": -0.8}}, "states_at_the_fermi_level_per_eV_per_atom": 0.67, "mean_states_per_eV_per_atom_in_ranges_from_the_fermi_level": {"−1.5 to 0 eV": 1.41, "−0.3 to 0 eV": 0.74, "0 to 0.3 eV": 0.59, "0 to 1.5 eV": 0.76}, "shares_at_the_fermi_level_percent": {"Ni 3d": 58, "Mo 4d": 21, "Nb 4d": 8, "the rest": 12}, "states_at_the_fermi_level_per_eV_per_atom_of_its_element": {"Nb 4d": 0.45, "Mo 4d": 1.15, "Ni 3d": 0.52}}, "ground_state": {"method": "r²SCAN", "program": "our DFT code", "energy_above_hull_meV_per_atom": 0, "magnetic_order": "none"}, "notes_on_the_results": {"notes": ["Within 1.5 eV of the Fermi level the density of states, per eV and atom and averaged over about 0.1 eV, is highest (2.39) at −1.30 eV. Within 1.5 eV of the Fermi level it is lowest (0.58) at +0.25 eV."]}, "run_times": {"this_property": ["Our DFT code, r²SCAN single point with density of states (8 atoms, 504 k-points, 3,120-point k-mesh for the density of states): 44 s on 16 vCPUs (AMD EPYC)."]}}